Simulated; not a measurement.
{"formula": "Fe3Co4Ge2", "space_group": "P-3m1", "property": "surface energy and work function", "of": {"face": "(1 0 -1 0)", "termination": "FeCoGe, with FeCo2 at 1.16 Å beneath it as cut"}, "method": {"name": "r²SCAN on a slab", "program": "dft", "known_error": "In our r²SCAN tests on four faces of Fe and Ni, work functions were 0.25 to 1.0 eV too low, and Fe's mean surface energy matched measurement; other magnets' are untested."}, "notes": ["The slab was started in the crystal's magnetic order, and no other was tried at the face.", "The surface stress is rough: in our test on one face of a metal, it went from 0.8 to 1.9 N/m with the mesh and the thickness.", "The moments are sizes, for each element's outermost atoms, however deep those lie. Each is within a sphere whose radius is about 0.4 of its atom's shortest bond, so a change in that bond at the face changes the value by that alone.", "The slab is bare and stoichiometric. A learned potential (PET-OMat) chose its cut and starting positions, from which r²SCAN relaxed it. A reconstruction may have been missed, and no other thickness was tried.", "The remaining notes are on the crystal's structure and ground state.", "r²SCAN puts the magnetic metals Cr, Fe and Co too low in energy beside many of their compounds, so one that has been made can seem unstable, most of all where that element is among its competing phases.", "r²SCAN can give a metal moments that are too large, or that the real one lacks, and can choose the wrong order."], "values": {"surface_energy_J_per_m2": 2.15, "work_function_eV": 4.48, "tensile_surface_stress_averaged_over_directions_N_per_m": 2.9, "outer_atoms_move_out_from_slab_middle_A": {"Fe": -0.12, "Co": -0.13, "Ge": -0.01}, "moment_within_spheres_of_topmost_atoms_μB": {"Fe": 3.06, "Co": 1.76}, "their_moment_within_spheres_in_the_crystal_μB": {"Fe": 2.87, "Co": 1.49}}, "structure": {"cell": {"a": 4.019, "c": 7.465}, "sites": [["Fe", "1a", 0, 0, 0], ["Fe", "2d", "1/3", "2/3", 0.4375], ["Co", "2c", 0, 0, 0.3322], ["Co", "2d", "1/3", "2/3", 0.1077], ["Ge", "2d", "1/3", "2/3", 0.7775]], "relaxed_in": "r²SCAN", "starting_structure": "a calculated one from the Alexandria database", "slab": {"atoms": 27, "thickness_A": 10.4, "surface_cell": {"a": 4.02, "b": 7.46, "gamma": 90.0}}}, "ground_state": {"method": "r²SCAN", "program": "dft", "energy_above_hull_meV_per_atom": 33, "magnetic_order": "ferromagnetic"}, "notes_on_the_results": {"notes": ["The cut breaks 20.0 Co–Ge (2.46 to 2.47 Å), 20.0 Fe–Co (2.45 to 2.89 Å), 20.0 Fe–Ge (2.82 to 2.85 Å), 13.3 Co–Co (2.82 to 2.86 Å) and 6.7 Fe–Fe (2.50 Å) bonds per nm², for the two new faces together."]}, "run_times": {"this_property": ["The learned potential PET-OMat, first guess at the structure, which DFT may not use (9 atoms): 7 s on 4 vCPUs (AMD EPYC).", "The learned potential PET-OMat, screening and relaxations of candidate slabs, 3 runs (at most 96 atoms): from 38 s (1 face) to 1.8 min (15 faces) on 16 vCPUs (Intel Xeon), summing to 3.2 min.", "r²SCAN relaxation in a fixed cell, 4 runs (spin-polarised, cell with vacuum): from 36 s (18 atoms, 81 k-points, 4 steps) to 5.0 min (36 atoms, 54 k-points, 5 steps) on 16 vCPUs, summing to 10 min.", "r²SCAN single point, 6 runs (spin-polarised): from 28 s (9 atoms, 1,764 k-points) to 9.0 min (36 atoms, 112 k-points, cell with vacuum) on 16 vCPUs, summing to 20 min.", "r²SCAN single point (27 atoms, 112 k-points, spin-polarised, cell with vacuum): 6 s on one H100 GPU.", "r²SCAN single point (9 atoms, 2,128 k-points, spin-polarised): 4.1 min on 4 vCPUs (AMD EPYC).", "Together these used 9.1 vCPU-hours and 6 s of an H100.", "These runs were for 4 cuts of its faces together."]}}